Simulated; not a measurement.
{"formula": "BaAg2GeSe3S", "space_group": "Cm", "property": "electronic permittivity and Born charges", "method": {"name": "HSE06 perturbation theory, with the ions held, on the structure from r²SCAN+rVV10", "program": "dft", "known_error": "In our tests of HSE06 on 19 crystals without moments, the electronic permittivity was typically 2% from the measured one, and at worst 35% too low."}, "notes": ["The indices and the reflectance, at normal incidence, hold well below the gap and above the vibrations, and the polarisability is by Clausius and Mossotti's relation. A single permittivity is a mean over directions, and the single index and the reflectance follow from the mean electronic permittivity. The principal indices are listed lowest first, and the birefringence is their spread.", "Tensors have x along a and y in the plane of a and b, and a Born tensor is that of the atom at its site's listed position, with a row for each direction of the field. An element's sites are numbered in the structure's order.", "The structure's stability wasn't tested in HSE06.", "The remaining notes are on the crystal's structure and ground state.", "r²SCAN+rVV10 puts Cu's and Ag's filled d levels too high, so such a compound's gap is typically 0.6 to 1.1 eV too narrow, and can close."], "caution": "Some of these results are doubtful; see the notes after them.", "structure": {"cell": {"a": 8.206, "b": 10.021, "c": 6.418, "beta": 129.36}, "sites": [["Ag", "4b", 0, 0.2429, 0], ["Ba", "2a", 0.4862, 0, 0.4913], ["Ge", "2a", 0.9934, 0, 0.5122], ["Se", "2a", 0.6395, 0, 0.115], ["Se", "4b", 0.1517, 0.1939, 0.5046], ["S", "2a", 0.0217, 0, 0.8799]], "relaxed_in": "r²SCAN+rVV10", "starting_structure": "a calculated one from the Open Quantum Materials Database"}, "values": {"electronic_permittivity": 6.42, "refractive_index": 2.53, "principal_refractive_indices": [2.372, 2.595, 2.623], "birefringence": 0.251, "reflectance_below_the_gap": 0.188, "electronic_polarisability_Å3_per_formula_unit": 31.3, "electronic_permittivity_tensor": [[5.63, 0, 0.07], [0, 6.88, 0], [0.07, 0, 6.73]], "born_charges_e": [{"site": "Ag", "mean": 1.16, "tensor": [[0.55, 0.01, 0], [0.08, 1.48, -0.02], [-0.02, 0.08, 1.47]]}, {"site": "Ba", "mean": 2.79, "tensor": [[2.95, 0, -0.06], [0, 2.74, 0], [-0.04, 0, 2.68]]}, {"site": "Ge", "mean": 2.75, "tensor": [[3.05, 0, 0.03], [0, 2.66, 0], [0.03, 0, 2.55]]}, {"site": "Se1", "mean": -1.94, "tensor": [[-1.74, 0, -0.26], [0, -1.76, 0], [-0.13, 0, -2.34]]}, {"site": "Se2", "mean": -1.9, "tensor": [[-1.73, -0.23, -0.06], [-0.1, -2.4, 0.04], [-0.06, -0.02, -1.59]]}, {"site": "S", "mean": -2.12, "tensor": [[-1.91, 0, 0.42], [0, -1.8, 0], [0.29, 0, -2.66]]}]}, "ground_state": {"method": "r²SCAN+rVV10", "program": "dft", "energy_above_hull_meV_per_atom": 8, "magnetic_order": "none"}, "notes_on_the_results": {"notes": ["Those differ slightly, which adds to the error of any difference between the runs, and can by itself fail a check.", "The field's k-mesh was a little too coarse. So HSE06's response is corrected by two thirds of the change that r²SCAN shows from that mesh to a converged one, since HSE06's electronic permittivity changed by about that share in our tests. Uncorrected, the mean electronic permittivity is 6.27.", "Where the gap without exact exchange is narrow or closed, as it is here, HSE06's electronic permittivity can be far off."]}, "run_times": {"this_property": ["HSE06 single point (8 atoms, 45 k-points): 13 s on 16 vCPUs (AMD EPYC).", "HSE06 DFPT permittivity and Born charges with their ground state (8 atoms, 45 k-points): 13 min on 16 vCPUs (AMD EPYC).", "r²SCAN DFPT permittivity and Born charges with their ground state (8 atoms, 45 k-points): 95 s on 16 vCPUs (Intel Xeon).", "r²SCAN DFPT permittivity and Born charges with their ground state (8 atoms, 5×5×5 k-mesh, 7×7×7 k-mesh for the density and further k-points of its own for the field's response): 1.9 min on 16 vCPUs (Intel Xeon).", "Together these used 4.3 vCPU-hours."]}}